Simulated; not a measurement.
{"formula": "YbMn(PO4)2", "space_group": "P-1", "property": "effective masses", "method": {"name": "r²SCAN+U without spin–orbit coupling or phonons, as the bare bands' conductivity masses, averaged over each edge's carriers at 300 K", "program": "The DFT code and BoltzTraP2 26.3.1"}, "notes": ["A carrier's mass is the harmonic mean over directions.", "The distance to the next band is the least at one k-point, among the states within 0.1 eV of the edge.", "Spin–orbit coupling on its heavy atoms can change the masses markedly.", "The moments are held in their order, which a real crystal may have lost at 300 K. Another order, even of nearly the same energy, can halve or double a heavy mass.", "Values are capped at 50 mₑ. A heavier mass is only rough, and the interpolation's noise can make it far too light.", "These masses can depend strongly on the U, and with the same U two codes differed by a quarter in one of our tests. Real carriers in such a crystal may hop as small polarons, which are left out.", "The remaining notes are on the crystal's structure and ground state.", "r²SCAN binds trivalent Yb too weakly, by about 0.6 eV for each Yb atom beyond its usual error, and divalent YbCl₂ by 0.4, in our tests against measurement. It also puts Yb's filled 4f levels too high, which narrows the gap of a compound of divalent Yb or closes it.", "Beside the open 4f shell of trivalent Ce, Eu or Yb, the gap in r²SCAN+U usually opens at the 4f levels, and was 4 to 8 times too narrow in our tests on five oxides.", "r²SCAN+U can choose the wrong magnetic order, or give one to a crystal that really has none.", "With a U, an order of the d orbitals can distort a crystal far more than it really does."], "caution": "Some of these results are doubtful; see the notes after them.", "structure": {"cell": {"a": 4.668, "b": 4.799, "c": 6.854, "alpha": 86.21, "beta": 88.85, "gamma": 68.21}, "sites": [["Yb", "1a", 0, 0, 0], ["Mn", "1b", 0, 0, 0.5], ["P", "2i", 0.3612, 0.3521, 0.2638], ["O", "2i", 0.236, 0.2353, 0.4452], ["O", "2i", 0.2452, 0.6979, 0.2617], ["O", "2i", 0.2754, 0.2638, 0.0708], ["O", "2i", 0.277, 0.7866, 0.7251]], "relaxed_in": "r²SCAN+U (U = 1.7 eV on Mn)", "starting_structure": "a calculated one from the Alexandria database"}, "values": {"electron_mass_mₑ": "over 50", "electron_masses_by_direction_mₑ": {"at 14° from b": 36, "at 20° from the normal to the ab plane": "over 50", "at 15° from the normal to the bc plane": "over 50"}, "electron_density_of_states_mass_mₑ": 25, "effective_density_of_conduction_states_at_300_K_per_cm3": 3.2e+21, "distance_to_the_next_conduction_band_of_its_spin_eV": 1.33, "hole_mass_mₑ": 5.2, "hole_masses_by_direction_mₑ": {"at 10° from [011]": 2.8, "at 17° from the normal to the bc plane": 6.8, "at 17° from [11−1]": 16}, "hole_density_of_states_mass_mₑ": 5.4, "effective_density_of_valence_states_at_300_K_per_cm3": 3.1e+20, "distance_to_the_next_valence_band_of_its_spin_eV": 0.23}, "ground_state": {"method": "r²SCAN+U", "program": "dft", "energy_above_hull_meV_per_atom": 46, "magnetic_order": "antiferromagnetic"}, "notes_on_the_results": {"notes": ["Electrons: 36.4 mₑ at 14° from b, 270 at 20° from the normal to the ab plane and 310 at 15° from the normal to the bc plane, with a harmonic mean of 87. Their density-of-states mass, with all bands and valleys, is 25.3 mₑ. At the edge's own wavevector, the next band of its spin lies 1.60 eV higher. Among the states within 0.1 eV of the edge, that vertical distance falls to about 1.33 eV.", "The gap of these bands, 0.53 eV, is well under HSE06's, 3.43, but HSE06 can overstate the gaps of such compounds, so either may be the nearer.", "The real crystal may be a metal, without these band edges.", "The magnetic cell is twice as large as the crystal's primitive cell. That folds the bands, so the next band can be the same one, brought from another wavevector.", "The remaining notes are on the crystal's structure and ground state.", "The crystal's relaxation began in space group C2/m with 12 atoms in the primitive cell, and didn't keep that symmetry."], "on_the_method": {"known_error": "We have no test on magnets or on bands as narrow as its electrons' and holes', whose masses depend strongly on the functional and the U, and whose real carriers often hop as small polarons."}}, "run_times": {"this_property": ["r²SCAN+U single point with band energies, 5 runs (24 atoms, 384 k-points, spin-polarised): from 3.1 min (bands at 98 k-points) to 9.3 min (bands at 320 k-points) on 16 vCPUs, summing to 33 min.", "BoltzTraP2, band interpolation and Boltzmann transport (24 atoms, 8 bands, 464 irreducible k-points): 8 s on 4 vCPUs (AMD EPYC).", "Together these used 8.9 vCPU-hours."]}}